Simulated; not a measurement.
{"material": "amorphous Zr₀.₆Sn₀.₄O₂ on 3C-SiC", "family": "amorphous insulators on silicon, germanium and other cubic channels", "design": {"channel": "3C-SiC", "host": "Zr", "guest": "Sn", "share": 0.4, "nitrogen": 0}, "what": "one periodic stack of amorphous Zr₀.₆Sn₀.₄O₂ and 3C-SiC(001), with two interfaces", "formula": "Sn11Zr16C60O74Si70", "method": "A stack is periodic, with two abrupt interfaces on 3C-SiC(001), and has no native oxide, interlayer, hydrogen or fixed charge. Both of the channel's faces end in Si. The insulator has just enough extra anions to take the electrons of the faces' cut bonds. The insulator was melted and quenched between the faces by the learned potential PET-MAD, with every mass set to 25 u, under restraints that keep the channel whole, its back bonds free of anions, the anions apart and the film unpolarised. Then r²SCAN relaxed it for up to about eight steps at one k-point, with the channel's inner planes held, and lined up the two sides by the potentials at their atoms. The insulator's edges are medians over 6 cells of the glass alone, which PET-MAD quenched and r²SCAN relaxed. They are from PBE0 with 1/ε∞ of exact exchange, in one snapshot of PET-MAD's zero-point and 300 K vibrations. The channel's edges are HSE06's at r²SCAN's lattice, with the valence edge raised as spin–orbit coupling raises r²SCAN's. The code is our DFT code, but for the channel's lattice and spin–orbit shift and the glass's ε∞, which are VASP's.", "check_against_measurements": {"summary": "This method failed its check, against internal photoemission from one group on 12 channels and photoemission from seven groups on silicon. Between channels, a change in the insulator's conduction edge over the channel's valence edge was 0.68 eV off (root mean square), where 0.5 was allowed and predicting no change gives 0.70. A change of insulator was 0.69 eV off for electrons, against 0.64, and 0.87 for holes, against 0.92. Without silica, both were about twice as far off as predicting no change. Against internal photoemission, the conduction edges of insulators other than silica lay 0.5 eV too low on silicon, on average, and 0.5 eV too high on germanium. Barriers for holes were 0.7 eV too high on average, and Al₂O₃'s and HfO₂'s on silicon 0.9 to 2.3 eV too high. Nine of the alloy channels weren't compared, SiGe among them. The channel's gap, which the barrier for electrons subtracts, is unchecked, as are the density, the permittivity and the bonds.", "properties": {}}, "caveats": ["The potential feels no long-range field, and it sets where the ions near the interface end up, and so the interface's dipole. Melting eight pairs again in r²SCAN moved their mean barriers by up to 0.7 eV, and the standard errors leave that out.", "A stack has a gap if r²SCAN gives it over 0.3 eV at its one k-point. The others are averaged in, and the mean is unsound if they are the majority.", "By our own rule, a cell is partly crystallised if its cations' strongest Bragg peak is over half a perfect crystal's. Glassy ones have 0.15 to 0.4 of it, and some lie between.", "The hybrid's gaps of these glasses can miss those of real films by about 2 eV either way. Silica's is 9.9 eV against a measured 8.9 (Afanas'ev and Stesmans, 2000)."], "this_stack": {"electron_barrier_ev": 0.414, "hole_barrier_ev": 1.997, "r2scan_gap_at_one_k_point_ev": 1.847}, "mean_of_all_stacks": {"electron_barrier_ev": 0.637, "hole_barrier_ev": 1.774, "percent_with_a_gap": 80.0}, "partly_crystallised": false, "strongest_bragg_peak_of_the_cations": 0.382, "mean_atom_of_the_channel_faces": {"bonds_to_insulator_anions": 2.05, "bonds_to_insulator_cations": 0.0, "bonds_along_the_face": 0.0, "share_with_under_four_bonds": 0.0}, "largest_force_left_ev_angstrom": 0.115, "quench_ps": 13.8, "structure_from_learned_potential": {"lattice_angstrom": [[8.708, 4.354, 0.0], [-4.354, 8.708, 0.0], [0.0, 0.0, 30.409]], "sites_fractional": [["Si", 0.9966, 0.0001, 0.428], ["Si", 0.2961, 0.0997, 0.4273], ["Si", 0.223, 0.4178, 0.4379], ["Si", 0.5095, 0.5017, 0.4238], ["Si", 0.4165, 0.8043, 0.4251], ["Si", 0.7039, 0.9002, 0.4273], ["Si", 0.5829, 0.1951, 0.4258], ["Si", 0.8663, 0.2833, 0.4292], ["Si", 0.7877, 0.5906, 0.4287], ["Si", 0.1216, 0.7256, 0.4386], ["C", 0.2429, 0.2568, 0.3971], ["C", 0.3515, 0.9523, 0.3921], ["C", 0.4565, 0.6526, 0.3906], ["C", 0.5479, 0.3472, 0.3903], ["C", 0.6466, 0.0471, 0.3922], ["C", 0.753, 0.7473, 0.3936], ["C", 0.8453, 0.4431, 0.3943], ["C", 0.9428, 0.1469, 0.3927], ["C", 0.053, 0.8499, 0.3951], ["C", 0.1497, 0.5576, 0.4007], ["Si", 0.0959, 0.2032, 0.3593], ["Si", 0.1999, 0.8997, 0.3577], ["Si", 0.2983, 0.6018, 0.3591], ["Si", 0.3944, 0.3005, 0.3578], ["Si", 0.4994, 0.9999, 0.3564], ["Si", 0.6044, 0.7012, 0.3564], ["Si", 0.6991, 0.3978, 0.3565], ["Si", 0.797, 0.0978, 0.3568], ["Si", 0.9036, 0.7979, 0.3586], ["Si", 0.0014, 0.5, 0.3613], ["C", 0.15, 0.05, 0.3222], ["C", 0.45, 0.15, 0.3222], ["C", 0.35, 0.45, 0.3222], ["C", 0.65, 0.55, 0.3222], ["C", 0.55, 0.85, 0.3222], ["C", 0.85, 0.95, 0.3222], ["C", 0.75, 0.25, 0.3222], ["C", 0.05, 0.35, 0.3222], ["C", 0.95, 0.65, 0.3222], ["C", 0.25, 0.75, 0.3222], ["Si", 0.0, 0.0, 0.2864], ["Si", 0.3, 0.1, 0.2864], ["Si", 0.2, 0.4, 0.2864], ["Si", 0.5, 0.5, 0.2864], ["Si", 0.4, 0.8, 0.2864], ["Si", 0.7, 0.9, 0.2864], ["Si", 0.6, 0.2, 0.2864], ["Si", 0.9, 0.3, 0.2864], ["Si", 0.8, 0.6, 0.2864], ["Si", 0.1, 0.7, 0.2864], ["C", 0.25, 0.25, 0.2506], ["C", 0.35, 0.95, 0.2506], ["C", 0.45, 0.65, 0.2506], ["C", 0.55, 0.35, 0.2506], ["C", 0.65, 0.05, 0.2506], ["C", 0.75, 0.75, 0.2506], ["C", 0.85, 0.45, 0.2506], ["C", 0.95, 0.15, 0.2506], ["C", 0.05, 0.85, 0.2506], ["C", 0.15, 0.55, 0.2506], ["Si", 0.1, 0.2, 0.2148], ["Si", 0.2, 0.9, 0.2148], ["Si", 0.3, 0.6, 0.2148], ["Si", 0.4, 0.3, 0.2148], ["Si", 0.5, 1.0, 0.2148], ["Si", 0.6, 0.7, 0.2148], ["Si", 0.7, 0.4, 0.2148], ["Si", 0.8, 0.1, 0.2148], ["Si", 0.9, 0.8, 0.2148], ["Si", 1.0, 0.5, 0.2148], ["C", 0.15, 0.05, 0.179], ["C", 0.45, 0.15, 0.179], ["C", 0.35, 0.45, 0.179], ["C", 0.65, 0.55, 0.179], ["C", 0.55, 0.85, 0.179], ["C", 0.85, 0.95, 0.179], ["C", 0.75, 0.25, 0.179], ["C", 0.05, 0.35, 0.179], ["C", 0.95, 0.65, 0.179], ["C", 0.25, 0.75, 0.179], ["Si", 0.0, 0.0, 0.1432], ["Si", 0.3, 0.1, 0.1432], ["Si", 0.2, 0.4, 0.1432], ["Si", 0.5, 0.5, 0.1432], ["Si", 0.4, 0.8, 0.1432], ["Si", 0.7, 0.9, 0.1432], ["Si", 0.6, 0.2, 0.1432], ["Si", 0.9, 0.3, 0.1432], ["Si", 0.8, 0.6, 0.1432], ["Si", 0.1, 0.7, 0.1432], ["C", 0.25, 0.25, 0.1074], ["C", 0.35, 0.95, 0.1074], ["C", 0.45, 0.65, 0.1074], ["C", 0.55, 0.35, 0.1074], ["C", 0.65, 0.05, 0.1074], ["C", 0.75, 0.75, 0.1074], ["C", 0.85, 0.45, 0.1074], ["C", 0.95, 0.15, 0.1074], ["C", 0.05, 0.85, 0.1074], ["C", 0.15, 0.55, 0.1074], ["Si", 0.0993, 0.1992, 0.0733], ["Si", 0.198, 0.8987, 0.0697], ["Si", 0.3036, 0.6008, 0.0699], ["Si", 0.4006, 0.3009, 0.0732], ["Si", 0.4994, 0.0021, 0.073], ["Si", 0.5988, 0.7007, 0.0692], ["Si", 0.6975, 0.4048, 0.0713], ["Si", 0.8004, 0.102, 0.0732], ["Si", 0.9013, 0.8015, 0.0684], ["Si", 0.9994, 0.505, 0.0704], ["C", 0.1439, 0.0525, 0.0356], ["C", 0.449, 0.1521, 0.0385], ["C", 0.3531, 0.4453, 0.0365], ["C", 0.6444, 0.5508, 0.031], ["C", 0.5519, 0.8591, 0.0359], ["C", 0.8524, 0.9593, 0.0359], ["C", 0.7493, 0.2515, 0.0391], ["C", 0.0529, 0.3493, 0.0394], ["C", 0.9491, 0.6547, 0.0279], ["C", 0.2567, 0.7504, 0.0305], ["Si", 0.9896, 0.0265, 0.9975], ["Si", 0.2954, 0.1127, 0.004], ["Si", 0.2024, 0.3888, 0.0039], ["Si", 0.4977, 0.4728, 0.9954], ["Si", 0.4062, 0.8377, 0.9967], ["Si", 0.7005, 0.9208, 0.0016], ["Si", 0.6021, 0.1971, 0.0043], ["Si", 0.9009, 0.3044, 0.0063], ["Si", 0.79, 0.5833, 0.9895], ["Si", 0.1148, 0.6774, 0.9929], ["Zr", 0.0856, 0.0629, 0.6613], ["O", 0.1037, 0.1329, 0.5349], ["O", 0.7078, 0.7585, 0.5302], ["O", 0.7067, 0.3335, 0.7383], ["O", 0.6845, 0.6458, 0.7643], ["O", 0.2275, 0.4295, 0.7366], ["O", 0.6427, 0.5469, 0.4525], ["Zr", 0.8958, 0.6691, 0.803], ["O", 0.1433, 0.7427, 0.9432], ["O", 0.1719, 0.4304, 0.489], ["O", 0.9589, 0.8716, 0.6565], ["O", 0.4223, 0.2353, 0.7463], ["O", 0.3697, 0.4775, 0.6339], ["O", 0.5577, 0.8514, 0.4529], ["Sn", 0.5084, 0.7629, 0.5475], ["O", 0.5685, 0.7849, 0.6116], ["Sn", 0.7334, 0.1769, 0.692], ["O", 0.9878, 0.8613, 0.5622], ["O", 0.2633, 0.895, 0.8794], ["O", 0.4562, 0.8327, 0.7141], ["Sn", 0.4202, 0.9393, 0.8402], ["O", 0.4845, 0.7399, 0.8713], ["O", 0.7741, 0.2293, 0.8214], ["Zr", 0.1607, 0.9462, 0.5332], ["O", 0.6478, 0.0611, 0.9762], ["O", 0.4314, 0.5767, 0.5385], ["Zr", 0.9833, 0.2619, 0.8161], ["O", 0.4951, 0.4385, 0.8111], ["O", 0.5401, 0.1052, 0.8365], ["Zr", 0.9275, 0.4636, 0.6126], ["O", 0.2261, 0.2112, 0.6821], ["Zr", 0.6569, 0.8654, 0.7366], ["O", 0.906, 0.5692, 0.7339], ["O", 0.5701, 0.8617, 0.8008], ["O", 0.3623, 0.8973, 0.5327], ["O", 0.3404, 0.9802, 0.9756], ["Zr", 0.0574, 0.9109, 0.8895], ["O", 0.7047, 0.9734, 0.6762], ["Sn", 0.7162, 0.5208, 0.7104], ["O", 0.0084, 0.4739, 0.8155], ["O", 0.2023, 0.28, 0.8126], ["O", 0.0108, 0.2, 0.7571], ["O", 0.7154, 0.5782, 0.9403], ["O", 0.7254, 0.9214, 0.8813], ["Zr", 0.2251, 0.4967, 0.807], ["O", 0.9721, 0.2775, 0.4679], ["O", 0.1306, 0.3697, 0.5853], ["O", 0.7813, 0.4309, 0.6548], ["O", 0.4411, 0.1468, 0.4528], ["O", 0.9025, 0.6164, 0.4651], ["Sn", 0.0983, 0.5687, 0.7138], ["O", 0.9843, 0.7612, 0.8554], ["O", 0.0654, 0.7906, 0.4866], ["Zr", 0.7599, 0.0118, 0.8254], ["O", 0.676, 0.0746, 0.7531], ["O", 0.1111, 0.6879, 0.7711], ["O", 0.0046, 0.947, 0.9519], ["O", 0.1545, 0.5202, 0.9747], ["Zr", 0.4394, 0.6844, 0.6621], ["Sn", 0.6706, 0.7452, 0.9084], ["Zr", 0.3195, 0.6635, 0.9153], ["O", 0.5583, 0.3281, 0.9752], ["O", 0.2851, 0.7539, 0.453], ["O", 0.3811, 0.4532, 0.4518], ["O", 0.8657, 0.4357, 0.9776], ["O", 0.2488, 0.2504, 0.9762], ["O", 0.3594, 0.6742, 0.7891], ["Sn", 0.7663, 0.8226, 0.6346], ["O", 0.4711, 0.7811, 0.9513], ["Sn", 0.2691, 0.8225, 0.7485], ["Sn", 0.5488, 0.6379, 0.8143], ["O", 0.2366, 0.7117, 0.6917], ["O", 0.2938, 0.9869, 0.7893], ["Zr", 0.5787, 0.2617, 0.7908], ["O", 0.9744, 0.065, 0.8495], ["O", 0.9131, 0.1775, 0.6586], ["O", 0.0663, 0.5622, 0.6496], ["O", 0.506, 0.5203, 0.701], ["Sn", 0.0441, 0.3239, 0.5259], ["Zr", 0.4034, 0.3359, 0.6832], ["O", 0.1518, 0.0414, 0.4538], ["O", 0.8481, 0.953, 0.4529], ["Zr", 0.095, 0.7643, 0.6162], ["O", 0.6847, 0.7124, 0.6836], ["O", 0.7303, 0.6414, 0.8482], ["O", 0.0987, 0.6283, 0.5622], ["O", 0.8354, 0.8648, 0.7814], ["O", 0.9445, 0.1751, 0.9766], ["O", 0.8635, 0.6657, 0.6025], ["O", 0.4215, 0.5315, 0.9525], ["Zr", 0.2208, 0.1691, 0.7524], ["Zr", 0.9044, 0.6905, 0.5294], ["O", 0.1731, 0.9656, 0.6102], ["O", 0.1587, 0.9803, 0.7184], ["O", 0.2643, 0.544, 0.8675], ["O", 0.7184, 0.2425, 0.4531], ["O", 0.8873, 0.4497, 0.5466], ["Sn", 0.2754, 0.5248, 0.5769], ["O", 0.3055, 0.7167, 0.6088], ["O", 0.7544, 0.8061, 0.968], ["O", 0.5596, 0.2328, 0.6628]]}, "structure_after_r2scan": {"lattice_angstrom": [[8.708, 4.354, 0.0], [-4.354, 8.708, 0.0], [0.0, 0.0, 30.409]], "sites_fractional": [["Si", 0.9941, 0.9994, 0.4272], ["Si", 0.2973, 0.0991, 0.4263], ["Si", 0.2214, 0.4147, 0.4361], ["Si", 0.5048, 0.5005, 0.4239], ["Si", 0.4174, 0.8051, 0.425], ["Si", 0.7032, 0.899, 0.4272], ["Si", 0.5815, 0.1947, 0.4257], ["Si", 0.8662, 0.2779, 0.4318], ["Si", 0.7835, 0.587, 0.4297], ["Si", 0.1246, 0.7232, 0.4357], ["C", 0.2422, 0.2557, 0.3967], ["C", 0.3518, 0.952, 0.3918], ["C", 0.4547, 0.6525, 0.391], ["C", 0.5457, 0.347, 0.3907], ["C", 0.6467, 0.0469, 0.3924], ["C", 0.7529, 0.7452, 0.3942], ["C", 0.8462, 0.4401, 0.396], ["C", 0.943, 0.1475, 0.393], ["C", 0.053, 0.8499, 0.3945], ["C", 0.1501, 0.5571, 0.4001], ["Si", 0.0953, 0.2027, 0.3589], ["Si", 0.2001, 0.8999, 0.3573], ["Si", 0.2987, 0.6019, 0.3587], ["Si", 0.3944, 0.3002, 0.3575], ["Si", 0.5, 0.9999, 0.3563], ["Si", 0.6037, 0.7004, 0.3566], ["Si", 0.6991, 0.3968, 0.3572], ["Si", 0.797, 0.0982, 0.3569], ["Si", 0.9026, 0.7973, 0.3585], ["Si", 1.0, 0.4993, 0.3613], ["C", 0.15, 0.05, 0.3222], ["C", 0.45, 0.15, 0.3222], ["C", 0.35, 0.45, 0.3222], ["C", 0.65, 0.55, 0.3222], ["C", 0.55, 0.85, 0.3222], ["C", 0.85, 0.95, 0.3222], ["C", 0.75, 0.25, 0.3222], ["C", 0.05, 0.35, 0.3222], ["C", 0.95, 0.65, 0.3222], ["C", 0.25, 0.75, 0.3222], ["Si", 0.0, 0.0, 0.2864], ["Si", 0.3, 0.1, 0.2864], ["Si", 0.2, 0.4, 0.2864], ["Si", 0.5, 0.5, 0.2864], ["Si", 0.4, 0.8, 0.2864], ["Si", 0.7, 0.9, 0.2864], ["Si", 0.6, 0.2, 0.2864], ["Si", 0.9, 0.3, 0.2864], ["Si", 0.8, 0.6, 0.2864], ["Si", 0.1, 0.7, 0.2864], ["C", 0.25, 0.25, 0.2506], ["C", 0.35, 0.95, 0.2506], ["C", 0.45, 0.65, 0.2506], ["C", 0.55, 0.35, 0.2506], ["C", 0.65, 0.05, 0.2506], ["C", 0.75, 0.75, 0.2506], ["C", 0.85, 0.45, 0.2506], ["C", 0.95, 0.15, 0.2506], ["C", 0.05, 0.85, 0.2506], ["C", 0.15, 0.55, 0.2506], ["Si", 0.1, 0.2, 0.2148], ["Si", 0.2, 0.9, 0.2148], ["Si", 0.3, 0.6, 0.2148], ["Si", 0.4, 0.3, 0.2148], ["Si", 0.5, 1.0, 0.2148], ["Si", 0.6, 0.7, 0.2148], ["Si", 0.7, 0.4, 0.2148], ["Si", 0.8, 0.1, 0.2148], ["Si", 0.9, 0.8, 0.2148], ["Si", 1.0, 0.5, 0.2148], ["C", 0.15, 0.05, 0.179], ["C", 0.45, 0.15, 0.179], ["C", 0.35, 0.45, 0.179], ["C", 0.65, 0.55, 0.179], ["C", 0.55, 0.85, 0.179], ["C", 0.85, 0.95, 0.179], ["C", 0.75, 0.25, 0.179], ["C", 0.05, 0.35, 0.179], ["C", 0.95, 0.65, 0.179], ["C", 0.25, 0.75, 0.179], ["Si", 0.0, 0.0, 0.1432], ["Si", 0.3, 0.1, 0.1432], ["Si", 0.2, 0.4, 0.1432], ["Si", 0.5, 0.5, 0.1432], ["Si", 0.4, 0.8, 0.1432], ["Si", 0.7, 0.9, 0.1432], ["Si", 0.6, 0.2, 0.1432], ["Si", 0.9, 0.3, 0.1432], ["Si", 0.8, 0.6, 0.1432], ["Si", 0.1, 0.7, 0.1432], ["C", 0.25, 0.25, 0.1074], ["C", 0.35, 0.95, 0.1074], ["C", 0.45, 0.65, 0.1074], ["C", 0.55, 0.35, 0.1074], ["C", 0.65, 0.05, 0.1074], ["C", 0.75, 0.75, 0.1074], ["C", 0.85, 0.45, 0.1074], ["C", 0.95, 0.15, 0.1074], ["C", 0.05, 0.85, 0.1074], ["C", 0.15, 0.55, 0.1074], ["Si", 0.0997, 0.1988, 0.0734], ["Si", 0.1984, 0.8985, 0.07], ["Si", 0.3041, 0.5992, 0.0702], ["Si", 0.4017, 0.2993, 0.0733], ["Si", 0.4996, 0.0008, 0.0732], ["Si", 0.5986, 0.6989, 0.0698], ["Si", 0.698, 0.4031, 0.0714], ["Si", 0.8009, 0.1013, 0.0734], ["Si", 0.9021, 0.8006, 0.0692], ["Si", 1.0, 0.5038, 0.0708], ["C", 0.1445, 0.0517, 0.0357], ["C", 0.4503, 0.1499, 0.0386], ["C", 0.3551, 0.4438, 0.0368], ["C", 0.6446, 0.5491, 0.0319], ["C", 0.5509, 0.8564, 0.0366], ["C", 0.8528, 0.9574, 0.0365], ["C", 0.7508, 0.2499, 0.0392], ["C", 0.0545, 0.349, 0.0396], ["C", 0.9497, 0.6534, 0.0295], ["C", 0.2559, 0.7491, 0.031], ["Si", 0.9889, 0.0263, 0.9986], ["Si", 0.2969, 0.1105, 0.0045], ["Si", 0.205, 0.3868, 0.0047], ["Si", 0.5022, 0.4672, 0.9964], ["Si", 0.4051, 0.8347, 0.9979], ["Si", 0.7015, 0.9138, 0.0034], ["Si", 0.605, 0.1913, 0.0048], ["Si", 0.9023, 0.3045, 0.0067], ["Si", 0.7899, 0.5866, 0.9913], ["Si", 0.1114, 0.676, 0.9955], ["Zr", 0.0739, 0.0362, 0.6741], ["O", 0.1297, 0.1184, 0.537], ["O", 0.7091, 0.7457, 0.5332], ["O", 0.7047, 0.3062, 0.743], ["O", 0.6827, 0.6149, 0.7685], ["O", 0.2232, 0.4046, 0.7411], ["O", 0.6366, 0.5461, 0.4528], ["Zr", 0.8937, 0.6416, 0.8089], ["O", 0.1323, 0.7377, 0.945], ["O", 0.1557, 0.4153, 0.485], ["O", 0.9514, 0.8456, 0.6611], ["O", 0.42, 0.2109, 0.7533], ["O", 0.3609, 0.452, 0.6406], ["O", 0.5575, 0.8519, 0.453], ["Sn", 0.5126, 0.7392, 0.5513], ["O", 0.5672, 0.7584, 0.6159], ["Sn", 0.7212, 0.1437, 0.6993], ["O", 0.0134, 0.8538, 0.5604], ["O", 0.2642, 0.8738, 0.8839], ["O", 0.4551, 0.8038, 0.7207], ["Sn", 0.4244, 0.9136, 0.8463], ["O", 0.4755, 0.7106, 0.8745], ["O", 0.7722, 0.2016, 0.8255], ["Zr", 0.1716, 0.93, 0.5229], ["O", 0.6506, 0.0533, 0.9772], ["O", 0.4313, 0.5536, 0.5465], ["Zr", 0.9805, 0.2355, 0.8223], ["O", 0.493, 0.4117, 0.8186], ["O", 0.5373, 0.0817, 0.8411], ["Zr", 0.9291, 0.4592, 0.6126], ["O", 0.2214, 0.1808, 0.6921], ["Zr", 0.6554, 0.8333, 0.7421], ["O", 0.9053, 0.5415, 0.7383], ["O", 0.5689, 0.8331, 0.8058], ["O", 0.3633, 0.8709, 0.5374], ["O", 0.3413, 0.9773, 0.9762], ["Zr", 0.0586, 0.8884, 0.8939], ["O", 0.6938, 0.9426, 0.6816], ["Sn", 0.7177, 0.4908, 0.7137], ["O", 0.0036, 0.4471, 0.8207], ["O", 0.2, 0.2541, 0.8193], ["O", 0.0116, 0.1694, 0.7639], ["O", 0.7145, 0.5633, 0.9421], ["O", 0.7079, 0.9015, 0.8858], ["Zr", 0.2199, 0.4716, 0.8117], ["O", 0.9564, 0.241, 0.474], ["O", 0.1283, 0.3546, 0.5872], ["O", 0.7869, 0.4195, 0.656], ["O", 0.4397, 0.1455, 0.4528], ["O", 0.8909, 0.6033, 0.4686], ["Sn", 0.0956, 0.5437, 0.717], ["O", 0.9804, 0.7388, 0.8597], ["O", 0.0613, 0.774, 0.4844], ["Zr", 0.7591, 0.9849, 0.8298], ["O", 0.6723, 0.0442, 0.759], ["O", 0.1093, 0.6577, 0.7766], ["O", 0.9978, 0.9442, 0.9532], ["O", 0.1635, 0.5216, 0.9753], ["Zr", 0.4378, 0.657, 0.6683], ["Sn", 0.6549, 0.7265, 0.9129], ["Zr", 0.3084, 0.6434, 0.9197], ["O", 0.562, 0.3223, 0.976], ["O", 0.2837, 0.7627, 0.454], ["O", 0.3756, 0.4561, 0.4529], ["O", 0.8722, 0.4399, 0.9796], ["O", 0.2501, 0.2485, 0.9768], ["O", 0.3582, 0.6419, 0.7937], ["Sn", 0.76, 0.7964, 0.6398], ["O", 0.4654, 0.7717, 0.9524], ["Sn", 0.2685, 0.7919, 0.7553], ["Sn", 0.5478, 0.6098, 0.8187], ["O", 0.2423, 0.6805, 0.6995], ["O", 0.2982, 0.9567, 0.7958], ["Zr", 0.5769, 0.2379, 0.7972], ["O", 0.9676, 0.0371, 0.8535], ["O", 0.9001, 0.1474, 0.6692], ["O", 0.0651, 0.5522, 0.6525], ["O", 0.5063, 0.4908, 0.7059], ["Sn", 0.0498, 0.304, 0.5266], ["Zr", 0.3946, 0.3099, 0.6899], ["O", 0.1534, 0.0359, 0.4539], ["O", 0.8481, 0.95, 0.4528], ["Zr", 0.0959, 0.7624, 0.6174], ["O", 0.6815, 0.6836, 0.6882], ["O", 0.7268, 0.6211, 0.8527], ["O", 0.099, 0.6126, 0.5654], ["O", 0.8329, 0.8367, 0.7859], ["O", 0.9458, 0.1748, 0.9772], ["O", 0.8659, 0.661, 0.6026], ["O", 0.4297, 0.5212, 0.952], ["Zr", 0.2215, 0.1379, 0.7611], ["Zr", 0.9104, 0.6784, 0.5298], ["O", 0.1742, 0.9501, 0.6261], ["O", 0.1512, 0.9474, 0.7292], ["O", 0.2493, 0.5249, 0.8721], ["O", 0.7138, 0.2426, 0.4537], ["O", 0.8949, 0.4372, 0.547], ["Sn", 0.2711, 0.5097, 0.5841], ["O", 0.3028, 0.6956, 0.6162], ["O", 0.7509, 0.7859, 0.9726], ["O", 0.5522, 0.2066, 0.6697]]}, "definitions": "The barrier for holes is the channel's valence edge less the insulator's, and that for electrons is the insulator's conduction edge less the channel's. By our own rule, the glass's valence edge passes over one filled level for every 20 anions, which in oxides usually puts it 0.2 to 0.7 eV under the highest, and with nitrogen can put it further. Its conduction edge passes over up to as many empty levels that are spread over fewer than ten atoms.", "run_times": ["r²SCAN and HSE06 on the channel's crystal in our DFT code (8 atoms): 9 s on 16 vCPUs (AMD EPYC).", "melt, quench and vibrations of the glass with PET-MAD, 6 runs (105 atoms): 2,635 to 2,782 s each on 4 vCPUs (AMD EPYC).", "r²SCAN relaxation of the glass in our DFT code, 6 runs (105 atoms): 156 to 496 s each on 16 vCPUs (AMD EPYC, Intel Xeon).", "levels of the glass in our DFT code, once with HSE06 and twice with dielectric-dependent PBE0, 6 runs (105 atoms): 268 to 823 s each on 16 vCPUs (AMD EPYC, Intel Xeon).", "melt and quench of the insulator on the channel with PET-MAD, 10 runs (231 atoms): 689 to 1,535 s each on 16 vCPUs (AMD EPYC, Intel Xeon).", "r²SCAN relaxation of the stack in our DFT code, 10 runs (231 atoms): 81 to 292 s each on 16 vCPUs (AMD EPYC, Intel Xeon)."]}